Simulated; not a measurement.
{"material": "amorphous SiO₂/largely crystalline HfO₂ with an oxide layer of 75% Sm and 25% P", "family": "dipole layers between amorphous silica and largely crystalline hafnia", "design": {"dopant": "Sm", "codopant": "P", "share": 25}, "added_cations_1e14_per_cm2": {"P": 1.81, "Sm": 5.44}, "method": "Learned potentials made this structure. NEP89 quenched the two films, and PET-MAD relaxed them, and then, with every mass set to 25 u, melted the middle of the stack at 5000 K, held it at 3200 K for 4.5 ps, cooled it to 1400 K in 9 ps and then to 100 K, and relaxed it. r²SCAN in our DFT code at 500 eV (PAW, Γ point, dipole correction) then relaxed it for up to 12 steps, towards 0.12 eV/Å. Atoms tagged 0 stayed where the potentials put them, and those tagged 2 moved as one body. The undoped stacks' and crystalline oxides' values were calculated beforehand in our DFT code, with the same PAW files. A threshold shift is the vacuum step of a blank, which is the same stack with a layer of HfO₂, less this stack's. The learned potential is poor for open 4f shells, so it melted Y in place of Sm, and only the DFT relaxation tells the two apart. There Sm is trivalent, with its 4f electrons held in the core, so their levels are left out of the gap. In trials with P alone, no chain of bonds joined the silica to the hafnia in 3 of 16 cells. The shift of such a cell is that of two separate faces with the oxide between them, and not of a bonded gate stack.", "check_against_measurements": "This method missed its check: for six elements, differences between mean shifts were 0.32 V off, where 0.25 was allowed and predicting no change gives 0.44. That supports a large change's direction, and not its size. The other quantities are unchecked. No measured shift was compared for P. No measured shift was compared for Sm.", "limits": "There is no silicon channel, gate metal or fixed charge, and the layer was put at the interface by hand. The potentials have no explicit long-range electrostatics. PET-MAD's energies favour large dipoles more than r²SCAN's do, so it probably exaggerates differences between layers. The slab's free faces can set its gap. The melt's height is fixed by an assumed volume for each oxide, which the added thickness mostly repeats.", "note": "This is one small glass. Its step scatters from glass to glass by 0.6 to 1.2 V, depending on the layer, so only the mean of many is a prediction. A state's shares are as our DFT code divides it among the atoms, and another division would give other shares.", "caution": "Some of these results are doubtful; see the notes after them.", "zero_of_the_shifts": "The blank only adds HfO₂ to HfO₂, which should shift nothing, yet its vacuum step lies 0.26 ± 0.05 V from that of the stack with no layer, for an unknown cause. So the zero of these shifts is unsure by about that much, and those from the blank were mostly more negative than the measured ones.", "threshold_shift_of_all_cells_V": {"mean": -0.531, "standard_error": 0.08, "cells": 126, "mean_from_the_stack_with_no_layer": -0.278}, "r2SCAN": {"vacuum_step_hafnia_less_silica_eV": 1.232, "slab_gap_eV": 2.781, "highest_filled_state_shares": {"O": 0.95, "Si": 0.0, "Hf": 0.05, "P": 0.0, "Sm": 0.0}, "lowest_empty_state_shares": {"O": 0.65, "Si": 0.21, "Hf": 0.0, "P": 0.0, "Sm": 0.13}, "threshold_shift_V": -1.966, "largest_force_left_eV_per_angstrom": 0.128, "dopants": {"P": {"effective_coordination_number": 3.79, "oxygen_bond_angstrom": 1.536, "share_of_its_oxygens_on_Si": 0.12, "share_of_its_oxygens_on_Hf": 0.62}, "Sm": {"effective_coordination_number": 4.56, "oxygen_bond_angstrom": 2.257, "share_of_its_oxygens_on_Si": 0.29, "share_of_its_oxygens_on_Hf": 0.57}}, "Si_O_Si_bridges": 44, "oxygens_on_one_Si": 8, "O_O_bonds": 0}, "structure_from_the_learned_potentials": {"cell_angstrom": [10.5, 10.5, 30.0], "elements": "O O Si O O O O O O O Si O O O Si Si O O Si Si O O Si Si O O Si O Si Si O Si Si Si Si Si O Si Si O Si O Si O O O O O Si O O O O O O Si O O O O O O O Si O O Si O O O O O O Hf Hf Hf O O O Hf O O O O O Hf O O O Hf Hf Hf O O O Hf O O O O O Hf O O O O O O O Hf O O O O Hf O Hf O O Hf Hf O O O Hf O O O O O Hf O Hf Hf Hf Hf O Hf O O O Hf O Hf P Sm O P O O O O O Sm O O O Sm Sm O O O Sm O O Sm", "tags": "1010001011010010111101101000001110001111111110101111000010000010000101112211222121112211111212222121121221212212111112122111222222211112111222211111111111111111111111", "positions_angstrom": [[8.459, 8.851, 10.206], [10.096, 2.97, 6.266], [1.127, 9.506, 11.338], [10.276, 7.886, 8.389], [8.275, 9.634, 7.746], [0.673, 5.413, 7.508], [8.209, 4.56, 10.684], [6.567, 9.819, 5.601], [1.18, 6.43, 9.973], [1.452, 0.508, 11.984], [7.968, 6.648, 6.615], [5.222, 6.425, 12.929], [10.433, 0.871, 7.811], [6.603, 4.826, 8.607], [6.169, 7.387, 12.056], [10.237, 1.318, 6.256], [1.936, 3.712, 16.766], [8.642, 10.494, 12.361], [8.45, 1.682, 12.335], [1.763, 5.167, 10.794], [8.426, 7.992, 5.759], [3.513, 2.513, 11.444], [3.743, 5.818, 13.38], [3.906, 7.888, 8.165], [2.382, 5.73, 12.202], [9.047, 0.356, 5.632], [1.273, 0.52, 8.642], [5.052, 3.951, 6.786], [8.095, 9.594, 6.133], [8.754, 8.41, 8.698], [5.469, 4.072, 10.767], [3.917, 9.05, 11.067], [4.119, 3.397, 10.156], [2.573, 0.771, 6.102], [4.541, 2.48, 7.236], [5.128, 10.182, 6.266], [2.445, 8.6, 11.701], [2.134, 2.148, 16.543], [8.692, 8.999, 11.782], [7.671, 7.968, 12.546], [6.722, 5.002, 10.204], [5.268, 8.733, 11.87], [2.599, 1.233, 11.031], [2.947, 4.487, 9.906], [2.162, 1.292, 17.895], [2.347, 10.496, 7.537], [9.153, 2.06, 13.742], [4.578, 6.407, 8.016], [9.53, 3.655, 10.312], [0.429, 4.232, 10.986], [6.493, 6.522, 10.717], [9.304, 2.206, 11.006], [7.896, 7.128, 8.184], [5.435, 1.147, 6.948], [3.135, 2.264, 6.44], [9.962, 4.317, 7.228], [6.936, 2.092, 12.21], [4.354, 2.448, 8.843], [2.32, 7.533, 7.926], [6.473, 6.124, 6.258], [8.878, 5.3, 6.505], [1.109, 0.936, 5.421], [4.106, 8.328, 9.671], [0.96, 6.769, 8.402], [9.624, 3.639, 8.675], [4.681, 8.892, 7.151], [5.628, 5.337, 7.409], [1.844, 1.67, 9.641], [3.78, 10.468, 5.342], [10.352, 8.658, 11.992], [3.748, 0.124, 10.793], [0.961, 9.81, 9.75], [5.772, 5.675, 22.647], [7.027, 2.173, 24.229], [8.716, 3.993, 19.114], [5.778, 2.228, 20.557], [8.496, 5.677, 22.834], [5.773, 2.174, 22.646], [5.735, 0.424, 24.603], [0.791, 5.18, 17.32], [5.734, 7.43, 24.603], [7.352, 2.785, 17.89], [9.535, 4.212, 17.07], [9.811, 3.983, 20.978], [0.48, 3.926, 24.595], [9.612, 7.425, 23.122], [4.641, 9.168, 19.125], [9.049, 0.673, 16.429], [7.153, 7.436, 20.897], [3.405, 0.319, 19.19], [6.123, 9.26, 20.48], [7.029, 9.172, 24.229], [10.077, 5.699, 19.016], [3.248, 2.176, 22.843], [5.776, 9.17, 22.645], [9.61, 3.925, 23.121], [0.481, 0.425, 24.596], [9.998, 8.95, 18.867], [8.497, 9.174, 22.835], [4.731, 4.002, 21.04], [9.878, 7.46, 21.013], [4.36, 7.428, 23.133], [7.04, 0.627, 20.257], [8.177, 7.423, 24.652], [2.922, 3.925, 24.655], [4.619, 7.321, 21.031], [5.734, 3.928, 24.604], [7.573, 5.709, 19.071], [8.175, 3.925, 24.647], [1.772, 9.174, 24.228], [1.889, 0.479, 20.479], [0.48, 7.425, 24.596], [4.702, 1.968, 18.817], [9.854, 2.233, 19.02], [6.092, 5.594, 20.571], [6.458, 3.007, 15.272], [0.638, 2.176, 20.539], [0.523, 5.669, 22.639], [2.041, 5.999, 18.739], [1.774, 5.673, 24.227], [7.029, 5.675, 24.228], [1.924, 7.455, 20.806], [4.561, 0.464, 21.002], [1.181, 1.601, 15.394], [9.61, 0.426, 23.123], [3.245, 9.178, 22.843], [2.921, 0.426, 24.658], [3.246, 5.677, 22.841], [0.52, 2.173, 22.641], [8.177, 0.424, 24.65], [4.361, 0.426, 23.134], [9.894, 0.312, 20.951], [8.58, 7.425, 19.447], [0.711, 9.167, 20.454], [3.412, 7.435, 19.395], [4.362, 3.928, 23.132], [0.893, 8.947, 14.728], [5.538, 2.796, 17.091], [2.203, 9.026, 18.685], [0.522, 9.17, 22.641], [8.493, 2.174, 22.834], [1.774, 2.175, 24.227], [2.92, 7.425, 24.656], [0.931, 5.585, 20.55], [5.068, 6.11, 17.269], [5.318, 2.669, 13.474], [0.778, 6.527, 15.896], [4.45, 0.54, 15.594], [3.981, 4.312, 13.73], [3.735, 2.001, 15.915], [3.512, 9.945, 16.003], [3.818, 7.06, 17.123], [5.655, 0.689, 16.507], [10.257, 0.29, 14.721], [4.711, 4.626, 16.979], [5.03, 6.112, 18.878], [6.295, 6.576, 16.614], [8.689, 0.299, 18.698], [8.53, 2.718, 15.904], [7.162, 3.706, 20.453], [3.022, 6.893, 14.326], [1.778, 3.786, 20.368], [2.17, 8.338, 16.498], [4.724, 0.621, 14.104], [7.414, 8.964, 18.909], [0.993, 7.09, 13.809]]}, "structure_after_r2SCAN": {"cell_angstrom": [10.5, 10.5, 30.0], "elements": "O O Si O O O O O O O Si O O O Si Si O O Si Si O O Si Si O O Si O Si Si O Si Si Si Si Si O Si Si O Si O Si O O O O O Si O O O O O O Si O O O O O O O Si O O Si O O O O O O Hf Hf Hf O O O Hf O O O O O Hf O O O Hf Hf Hf O O O Hf O O O O O Hf O O O O O O O Hf O O O O Hf O Hf O O Hf Hf O O O Hf O O O O O Hf O Hf Hf Hf Hf O Hf O O O Hf O Hf P Sm O P O O O O O Sm O O O Sm Sm O O O Sm O O Sm", "tags": "1010001011010010111101101000001110001111111110101111000010000010000101112211222121112211111212222121121221212212111112122111222222211112111222211111111111111111111111", "positions_angstrom": [[8.44, 8.848, 10.188], [10.096, 2.97, 6.266], [1.114, 9.499, 11.321], [10.276, 7.886, 8.389], [8.275, 9.634, 7.746], [0.673, 5.413, 7.508], [8.22, 4.57, 10.669], [6.567, 9.819, 5.601], [1.171, 6.426, 9.966], [1.46, 0.498, 11.963], [7.968, 6.648, 6.615], [5.276, 6.339, 12.92], [10.433, 0.871, 7.811], [6.603, 4.826, 8.607], [6.165, 7.361, 12.053], [10.237, 1.318, 6.256], [2.157, 3.089, 16.941], [8.496, 10.522, 12.283], [8.484, 1.712, 12.29], [1.769, 5.166, 10.787], [8.426, 7.992, 5.759], [3.478, 2.535, 11.43], [3.766, 5.818, 13.385], [3.906, 7.888, 8.165], [2.436, 5.692, 12.17], [9.047, 0.356, 5.632], [1.273, 0.52, 8.642], [5.052, 3.951, 6.786], [8.095, 9.594, 6.133], [8.754, 8.41, 8.698], [5.439, 4.095, 10.747], [3.905, 9.054, 11.063], [4.096, 3.405, 10.152], [2.573, 0.771, 6.102], [4.541, 2.48, 7.236], [5.128, 10.182, 6.266], [2.43, 8.598, 11.638], [2.443, 1.628, 16.358], [8.653, 9.026, 11.764], [7.663, 7.957, 12.511], [6.719, 4.995, 10.208], [5.229, 8.676, 11.874], [2.603, 1.232, 11.025], [2.918, 4.479, 9.852], [2.62, 0.442, 17.451], [2.347, 10.496, 7.537], [9.29, 2.024, 13.645], [4.578, 6.407, 8.016], [9.536, 3.652, 10.311], [0.422, 4.247, 10.993], [6.489, 6.522, 10.693], [9.346, 2.178, 10.935], [7.896, 7.128, 8.184], [5.435, 1.147, 6.948], [3.135, 2.264, 6.44], [9.962, 4.317, 7.228], [7.034, 2.303, 12.166], [4.354, 2.448, 8.843], [2.32, 7.533, 7.926], [6.473, 6.124, 6.258], [8.878, 5.3, 6.505], [1.109, 0.936, 5.421], [4.124, 8.371, 9.646], [0.96, 6.769, 8.402], [9.624, 3.639, 8.675], [4.681, 8.892, 7.151], [5.628, 5.337, 7.409], [1.858, 1.666, 9.623], [3.78, 10.468, 5.342], [10.307, 8.762, 12.002], [3.774, 0.139, 10.812], [0.946, 9.811, 9.729], [6.027, 5.372, 22.717], [7.282, 1.87, 24.299], [8.989, 3.718, 19.188], [5.986, 1.929, 20.637], [8.75, 5.374, 22.904], [6.027, 1.871, 22.717], [5.99, 0.122, 24.674], [1.21, 4.752, 17.503], [5.988, 7.127, 24.673], [7.547, 2.549, 17.918], [9.854, 4.006, 17.142], [10.044, 3.686, 21.042], [0.735, 3.623, 24.665], [9.866, 7.123, 23.192], [4.9, 8.863, 19.151], [9.249, 0.488, 16.365], [7.428, 7.121, 20.977], [3.681, -0.02, 19.217], [6.36, 8.924, 20.549], [7.284, 8.869, 24.299], [10.421, 5.381, 19.1], [3.502, 1.873, 22.913], [6.03, 8.868, 22.715], [9.864, 3.623, 23.191], [0.736, 0.122, 24.666], [10.261, 8.632, 18.92], [8.752, 8.872, 22.905], [4.987, 3.713, 21.087], [10.144, 7.17, 21.082], [4.614, 7.125, 23.203], [7.242, 0.32, 20.306], [8.431, 7.121, 24.722], [3.176, 3.623, 24.725], [4.898, 7.033, 21.076], [5.988, 3.625, 24.674], [7.861, 5.419, 19.13], [8.429, 3.623, 24.717], [2.026, 8.872, 24.298], [2.093, 0.242, 20.374], [0.734, 7.122, 24.666], [4.887, 1.666, 18.853], [10.136, 1.977, 19.032], [6.36, 5.293, 20.638], [6.602, 2.907, 15.342], [0.831, 1.874, 20.637], [0.778, 5.367, 22.709], [2.435, 5.522, 18.919], [2.028, 5.37, 24.297], [7.283, 5.373, 24.298], [2.183, 7.134, 20.883], [4.778, 0.153, 21.05], [1.48, 1.25, 15.143], [9.865, 0.124, 23.193], [3.499, 8.875, 22.913], [3.175, 0.123, 24.728], [3.5, 5.374, 22.911], [0.774, 1.871, 22.711], [8.431, 0.121, 24.72], [4.616, 0.124, 23.204], [10.145, 0.011, 21.005], [8.856, 7.122, 19.532], [0.963, 8.853, 20.52], [3.657, 7.095, 19.471], [4.616, 3.625, 23.202], [0.812, 8.592, 14.878], [5.734, 2.5, 17.155], [2.451, 8.668, 18.821], [0.776, 8.868, 22.711], [8.748, 1.872, 22.904], [2.029, 1.872, 24.297], [3.174, 7.123, 24.726], [1.222, 5.249, 20.67], [5.252, 5.786, 17.31], [5.375, 2.7, 13.565], [1.204, 6.167, 16.157], [4.896, 0.244, 15.395], [3.891, 4.329, 13.841], [4.029, 1.662, 15.66], [4.024, 9.536, 15.49], [4.025, 6.762, 17.18], [5.914, 0.418, 16.513], [10.325, 0.048, 14.57], [4.826, 4.3, 17.098], [5.338, 5.844, 18.906], [6.443, 6.171, 16.539], [8.905, 0.013, 18.721], [8.746, 2.6, 15.908], [7.4, 3.385, 20.473], [3.06, 6.941, 14.27], [2.029, 3.429, 20.491], [2.474, 8.308, 16.513], [5.403, 0.467, 13.988], [7.642, 8.616, 18.978], [0.904, 6.661, 14.086]]}, "notes_on_the_results": {"known_limit": "Where our DFT code holds a lanthanide's 4f shell in the core, it uses pslibrary's PAW files with an added f projector. That projector was set by agreement with VASP, so a repeat in VASP isn't wholly independent. "}, "run_times": ["melt and quench of 2 cells with the learned potential PET-MAD, 64 runs (166 atoms): 2,978 to 6,451 s each on 4 vCPUs (AMD EPYC, Intel Xeon).", "r²SCAN relaxation in our DFT code, 128 runs (166 atoms): 169 to 1,270 s each on 16 vCPUs (AMD EPYC, Intel Xeon).", "HSE06 single point in our DFT code, 3 runs (166 atoms): 434 to 578 s each on 16 vCPUs (AMD EPYC)."]}